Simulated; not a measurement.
{"formula": "Y3FeAl3Sn2", "space_group": "P-62m", "property": "plasma frequency and Fermi velocity", "method": {"name": "r²SCAN", "program": "The DFT code and BoltzTraP2 26.3.1", "known_error": "In our tests on 28 metals, its plasma frequencies missed the measured ones by 13% in the median and were mostly too high, most of all in the magnets Fe and FeSn, at 1.7 and 2.6 times the measured."}, "notes": ["BoltzTraP2 interpolated the bands from 715 irreducible k-points. The sums over the Fermi surface are at 300 K, without spin–orbit coupling. The plasma frequency is Drude's, unscreened. All electrons are taken to have one mean free path λ, which isn't calculated. Correlations that make electrons heavier are left out.", "These are the figures of the magnetic order that is given, and can change much with that order.", "The remaining notes are on the crystal's structure and ground state.", "r²SCAN puts the magnetic metals Cr, Fe and Co too low in energy beside many of their compounds, so one that has been made can seem unstable, most of all where that element is among its competing phases.", "r²SCAN can give a metal moments that are too large, or that the real one lacks, and can choose the wrong order."], "caution": "Some of these results are doubtful; see the notes after them.", "structure": {"cell": {"a": 7.255, "c": 4.29}, "sites": [["Y", "3f", 0.3904, 0, 0], ["Fe", "1a", 0, 0, 0], ["Al", "3g", 0.7838, 0, 0.5], ["Sn", "2d", "1/3", "2/3", 0.5]], "relaxed_in": "r²SCAN", "starting_structure": "a calculated one from the Alexandria database"}, "values": {"plasma_frequency_eV": 0.49, "rms_fermi_velocity_1e5_m_per_s": 1.41, "resistivity_times_mean_free_path_1e-16_ohm_m2": 349, "lowest_plasma_frequency_eV": 0.37, "highest_plasma_frequency_eV": 0.66, "resistivity_times_mean_free_path_along_best_axis_1e-16_ohm_m2": 215, "resistivity_times_mean_free_path_along_worst_axis_1e-16_ohm_m2": 508}, "ground_state": {"method": "r²SCAN", "program": "dft", "energy_above_hull_meV_per_atom": 64, "magnetic_order": "antiferromagnetic"}, "notes_on_the_results": {"notes": ["The plasma frequency is 0.37 eV in the ab plane and 0.66 along c, with a root mean square of 0.49. On their own k-mesh, these sums have 0.099 states per eV and atom at the Fermi level.", "The resistivity times λ is 508 × 10⁻¹⁶ Ω m² in the ab plane and 215 along c, with a harmonic mean of 349.", "In this method it has few carriers, whose number rests on a slight overlap of the bands, so these figures are only rough."]}, "run_times": {"this_property": ["r²SCAN single point with band energies, 10 runs (18 atoms, 5×5×5 k-mesh, spin-polarised): from 19 s (bands at 32 k-points) to 2.3 min (bands at 320 k-points) on 16 vCPUs (AMD EPYC), summing to 12 min.", "BoltzTraP2, band interpolation and Boltzmann transport, 5 runs (18 atoms, 20 bands): from 4 s (32 irreducible k-points) to 15 s (715 irreducible k-points) on 4 vCPUs (AMD EPYC), summing to 33 s.", "Together these used 3.3 vCPU-hours."]}}